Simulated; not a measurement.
{"formula": "C24H24O2S6", "space_group": "P-1", "property": "electric field gradients and quadrupole couplings", "method": {"name": "r²SCAN+rVV10", "program": "dft", "known_error": "In our tests on 74 crystals, 83 quadrupole couplings of various elements lay typically 10% from the measured ones, and within 25% four times in five, though small ones can be far off."}, "notes": ["The gradients are for atoms at rest. Vzz is the tensor's principal value of largest size. A coupling is the size of eQVzz/h, for the isotope's tabulated quadrupole moment Q (Stone, IAEA, INDC(NDS)-0833, 2021). A site's number counts its element's sites in the structure's order.", "Our tests had no ²H. Where water or a CH₃, NH₃ or NH₄ group turns, a measured coupling is an average, and can be far smaller."], "caution": "Some of these results are doubtful; see the notes after them.", "values": {"sites": {"C1": {"Vzz_1e21_V_per_m2": 1.58, "asymmetry": 0.55}, "C2": {"Vzz_1e21_V_per_m2": -1.9, "asymmetry": 0.42}, "C3": {"Vzz_1e21_V_per_m2": 3.01, "asymmetry": 0.95}, "C4": {"Vzz_1e21_V_per_m2": 1.76, "asymmetry": 0.87}, "C5": {"Vzz_1e21_V_per_m2": 2.96, "asymmetry": 0.2}, "C6": {"Vzz_1e21_V_per_m2": 2.33, "asymmetry": 0.26}, "C7": {"Vzz_1e21_V_per_m2": -0.48, "asymmetry": 0.98}, "C8": {"Vzz_1e21_V_per_m2": 1.79, "asymmetry": 0.32}, "C9": {"Vzz_1e21_V_per_m2": 0.96, "asymmetry": 0.62}, "C10": {"Vzz_1e21_V_per_m2": -1.98, "asymmetry": 0.8}, "C11": {"Vzz_1e21_V_per_m2": -2.41, "asymmetry": 0.04}, "C12": {"Vzz_1e21_V_per_m2": 0.58, "asymmetry": 0.12}, "H1": {"Vzz_1e21_V_per_m2": 2.7, "asymmetry": 0.03, "isotope": "2H", "quadrupole_coupling_size_MHz": 0.187, "highest_NQR_line_MHz": 0.141}, "H2": {"Vzz_1e21_V_per_m2": 2.64, "asymmetry": 0.03, "isotope": "2H", "quadrupole_coupling_size_MHz": 0.183, "highest_NQR_line_MHz": 0.138}, "H3": {"Vzz_1e21_V_per_m2": 2.91, "asymmetry": 0.07, "isotope": "2H", "quadrupole_coupling_size_MHz": 0.201, "highest_NQR_line_MHz": 0.154}, "H4": {"Vzz_1e21_V_per_m2": 2.71, "asymmetry": 0.02, "isotope": "2H", "quadrupole_coupling_size_MHz": 0.188, "highest_NQR_line_MHz": 0.142}, "H5": {"Vzz_1e21_V_per_m2": 2.9, "asymmetry": 0.07, "isotope": "2H", "quadrupole_coupling_size_MHz": 0.2, "highest_NQR_line_MHz": 0.154}, "H6": {"Vzz_1e21_V_per_m2": 2.74, "asymmetry": 0.02, "isotope": "2H", "quadrupole_coupling_size_MHz": 0.189, "highest_NQR_line_MHz": 0.143}, "H7": {"Vzz_1e21_V_per_m2": 2.88, "asymmetry": 0.07, "isotope": "2H", "quadrupole_coupling_size_MHz": 0.199, "highest_NQR_line_MHz": 0.153}, "H8": {"Vzz_1e21_V_per_m2": 2.69, "asymmetry": 0.04, "isotope": "2H", "quadrupole_coupling_size_MHz": 0.186, "highest_NQR_line_MHz": 0.141}, "H9": {"Vzz_1e21_V_per_m2": 2.83, "asymmetry": 0.02, "isotope": "2H", "quadrupole_coupling_size_MHz": 0.195, "highest_NQR_line_MHz": 0.147}, "H10": {"Vzz_1e21_V_per_m2": 2.85, "asymmetry": 0.02, "isotope": "2H", "quadrupole_coupling_size_MHz": 0.197, "highest_NQR_line_MHz": 0.149}, "H11": {"Vzz_1e21_V_per_m2": 2.7, "asymmetry": 0.04, "isotope": "2H", "quadrupole_coupling_size_MHz": 0.187, "highest_NQR_line_MHz": 0.142}, "H12": {"Vzz_1e21_V_per_m2": 2.79, "asymmetry": 0.02, "isotope": "2H", "quadrupole_coupling_size_MHz": 0.192, "highest_NQR_line_MHz": 0.145}, "O": {"Vzz_1e21_V_per_m2": -14.5, "asymmetry": 0.03, "Vzz_axis": "at 88° to its shortest bond (to C)", "isotope": "17O", "quadrupole_coupling_size_MHz": 8.99, "highest_NQR_line_MHz": 2.7}, "S1": {"Vzz_1e21_V_per_m2": -21.6, "asymmetry": 0.83, "isotope": "33S", "quadrupole_coupling_size_MHz": 36.2, "highest_NQR_line_MHz": 20.1}, "S2": {"Vzz_1e21_V_per_m2": 17.9, "asymmetry": 0.71, "isotope": "33S", "quadrupole_coupling_size_MHz": 30.1, "highest_NQR_line_MHz": 16.3}, "S3": {"Vzz_1e21_V_per_m2": -17.0, "asymmetry": 0.96, "isotope": "33S", "quadrupole_coupling_size_MHz": 28.5, "highest_NQR_line_MHz": 16.3}}}, "structure": {"cell": {"a": 6.232, "b": 8.571, "c": 11.401, "alpha": 79.26, "beta": 78.87, "gamma": 87.69}, "sites": [["C", "2i", -0.0033, 0.2277, 0.2362], ["C", "2i", 0.0079, 0.9269, 0.6995], ["C", "2i", 0.0815, 0.7835, 0.0583], ["C", "2i", 0.0895, 0.9488, 0.9906], ["C", "2i", 0.1477, 0.2144, 0.5498], ["C", "2i", 0.1958, 0.2657, 0.1573], ["C", "2i", 0.2878, 0.4664, 0.4019], ["C", "2i", 0.2907, 0.9834, 0.9108], ["C", "2i", 0.3358, 0.2947, 0.4547], ["C", "2i", 0.3475, 0.1423, 0.1599], ["C", "2i", 0.439, 0.8599, 0.9098], ["C", "2i", 0.4829, 0.54, 0.3087], ["H", "2i", -0.0009, 0.2146, 0.5121], ["H", "2i", 0.1137, 0.2702, 0.6305], ["H", "2i", 0.1416, 0.6919, 0.7548], ["H", "2i", 0.1438, 0.4708, 0.3592], ["H", "2i", 0.2292, 0.3791, 0.0971], ["H", "2i", 0.2458, 0.5352, 0.4753], ["H", "2i", 0.3266, 0.099, 0.8545], ["H", "2i", 0.3747, 0.2274, 0.3805], ["H", "2i", 0.3701, 0.4658, 0.6516], ["H", "2i", 0.4542, 0.6642, 0.272], ["H", "2i", 0.4822, 0.2901, 0.4954], ["H", "2i", 0.481, 0.5226, 0.7681], ["O", "2i", 0.064, 0.2855, 0.8656], ["S", "2i", 0.2298, 0.0101, 0.5954], ["S", "2i", 0.2366, 0.9763, 0.2636], ["S", "2i", 0.3385, 0.6875, 0.011]], "relaxed_in": "r²SCAN+rVV10", "starting_structure": "a measured one from the Crystallography Open Database"}, "ground_state": {"method": "r²SCAN+rVV10", "program": "dft", "energy_above_hull_meV_per_atom": 155, "magnetic_order": "none"}, "notes_on_the_results": {"notes": ["By Löwdin's projections, O's p orbital along the axis of Vzz holds 1.79 electrons, and the two across it 1.46 each on average. These counts move charge from anions to cations, so they compare only between sites with like neighbours, and to about 0.03 electron. In our tests such counts followed large changes of a gradient, but not always those of about 10%.", "Where the asymmetry is near 1, Vzz's sign and axis say little.", "The remaining notes are on the crystal's structure and ground state.", "In our tests on crystals of molecules, so narrow a gap in r²SCAN+rVV10 was typically 25 to 40% narrower than HSE06's, which may itself be too narrow."]}, "run_times": {"this_property": ["r²SCAN+rVV10 single point with electric field gradients (56 atoms, 72 k-points): 19 s on 16 vCPUs (AMD EPYC).", "r²SCAN+rVV10 single point (56 atoms, 72 k-points): 35 s on 16 vCPUs (AMD EPYC).", "Together these used 14 vCPU-minutes."]}}